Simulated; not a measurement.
{"material": "amorphous SiO₂/largely crystalline HfO₂ with an oxide layer of 75% Ba and 25% B", "family": "dipole layers between amorphous silica and largely crystalline hafnia", "design": {"dopant": "B", "codopant": "Ba", "share": 75}, "added_cations_1e14_per_cm2": {"B": 1.81, "Ba": 5.44}, "method": "Learned potentials made this structure. NEP89 quenched the two films, and PET-MAD relaxed them, and then, with every mass set to 25 u, melted the middle of the stack at 5000 K, held it at 3200 K for 4.5 ps, cooled it to 1400 K in 9 ps and then to 100 K, and relaxed it. r²SCAN at 500 eV (PAW, Γ point, dipole correction) then relaxed it for up to 12 steps, towards 0.12 eV/Å. Atoms tagged 0 stayed where the potentials put them, and those tagged 2 moved as one body. The undoped stacks' and crystalline oxides' values were calculated beforehand in the DFT code, with the same PAW files. A threshold shift is the vacuum step of a blank, which is the same stack with a layer of HfO₂, less this stack's.", "check_against_measurements": "This method missed its check: for six elements, differences between mean shifts were 0.32 V off, where 0.25 was allowed and predicting no change gives 0.44. That supports a large change's direction, and not its size. The other quantities are unchecked. No measured shift was compared for B. No measured shift was compared for Ba.", "limits": "There is no silicon channel, gate metal or fixed charge, and the layer was put at the interface by hand. The potentials have no explicit long-range electrostatics. PET-MAD's energies favour large dipoles more than r²SCAN's do, so it probably exaggerates differences between layers. The slab's free faces can set its gap. The melt's height is fixed by an assumed volume for each oxide, which the added thickness mostly repeats.", "note": "This is one small glass. Its step scatters from glass to glass by 0.6 to 1.2 V, depending on the layer, so only the mean of many is a prediction. A state's shares are as the DFT code divides it among the atoms, and another division would give other shares.", "zero_of_the_shifts": "The blank only adds HfO₂ to HfO₂, which should shift nothing, yet its vacuum step lies 0.26 ± 0.05 V from that of the stack with no layer, for an unknown cause. So the zero of these shifts is unsure by about that much, and those from the blank were mostly more negative than the measured ones.", "threshold_shift_of_all_cells_V": {"mean": -1.201, "standard_error": 0.093, "cells": 127, "mean_from_the_stack_with_no_layer": -0.94}, "r2SCAN": {"vacuum_step_hafnia_less_silica_eV": -0.515, "slab_gap_eV": 4.486, "highest_filled_state_shares": {"O": 0.94, "Si": 0.01, "Hf": 0.04, "Ba": 0.01, "B": 0.0}, "lowest_empty_state_shares": {"O": 0.45, "Si": 0.04, "Hf": 0.49, "Ba": 0.02, "B": 0.0}, "threshold_shift_V": -0.492, "largest_force_left_eV_per_angstrom": 0.083, "dopants": {"B": {"effective_coordination_number": 2.93, "oxygen_bond_angstrom": 1.364, "share_of_its_oxygens_on_Si": 0.33, "share_of_its_oxygens_on_Hf": 0.5}, "Ba": {"effective_coordination_number": 5.6, "oxygen_bond_angstrom": 2.704, "share_of_its_oxygens_on_Si": 0.54, "share_of_its_oxygens_on_Hf": 0.58}}, "Si_O_Si_bridges": 42, "oxygens_on_one_Si": 12, "O_O_bonds": 0}, "structure_from_the_learned_potentials": {"cell_angstrom": [10.5, 10.5, 29.0], "elements": "O Si O Si O O O O O O Si O Si O O O O Si O Si O O O Si O O Si O O O O Si Si Si O O Si O Si O O O O O O O Si Si Si O Si O Si Si O Si O O O O Si O Si Si O O O O O O Si O O Hf O O Hf Hf Hf Hf O Hf O O Hf O Hf Hf Hf Hf O Hf O O O Hf O O Hf Hf O O O O O O O O O O O Hf Hf O O O O O Hf O Hf Hf O Hf Hf O O O Hf O O O O O O O Hf O O O O O O O Ba B O Ba Ba Ba O Ba O O B O O O Ba O O", "tags": "01110011101001001010010001100110000011100011000111010000011110111111101121121222211212222111122112211222212212121121222121121112222112111112121111111111111111111", "positions_angstrom": [[3.092, 1.121, 7.411], [0.558, 9.493, 10.068], [5.372, 1.083, 13.777], [6.985, 10.291, 10.627], [2.183, 6.984, 5.62], [3.866, 6.94, 7.661], [1.417, 2.118, 9.49], [1.053, 8.652, 11.391], [1.829, 10.052, 9.212], [9.058, 6.115, 8.329], [4.588, 0.361, 12.504], [5.565, 9.463, 7.253], [1.804, 0.98, 8.377], [2.121, 2.402, 14.214], [3.583, 2.873, 5.597], [0.832, 9.074, 6.258], [9.389, 2.849, 10.269], [8.568, 6.41, 6.819], [10.043, 8.495, 9.28], [7.041, 9.083, 7.814], [3.903, 4.361, 7.894], [7.744, 9.692, 11.889], [1.005, 6.893, 7.932], [4.42, 4.039, 6.38], [9.868, 6.897, 5.929], [4.801, 4.985, 11.662], [5.654, 6.73, 16.012], [9.535, 0.22, 5.25], [8.294, 2.97, 7.88], [7.968, 1.735, 14.172], [5.46, 0.188, 11.136], [8.001, 0.454, 5.783], [0.483, 0.132, 5.985], [3.167, 1.306, 5.806], [6.786, 10.088, 5.045], [8.024, 4.979, 6.196], [3.197, 5.172, 11.481], [2.477, 6.482, 12.154], [2.21, 2.366, 12.605], [7.524, 7.674, 7.061], [7.779, 2.079, 5.604], [0.487, 0.898, 7.432], [6.948, 9.129, 9.428], [0.307, 6.3, 10.46], [7.997, 10.326, 7.312], [5.934, 3.531, 6.587], [3.774, 6.914, 6.016], [7.948, 2.652, 9.469], [6.469, 1.95, 14.71], [3.319, 1.337, 12.079], [7.532, 3.424, 6.528], [7.228, 5.8, 11.532], [3.947, 5.738, 8.767], [5.308, 9.598, 5.656], [4.627, 8.132, 5.304], [0.841, 7.464, 6.408], [4.285, 0.281, 5.238], [7.499, 1.152, 9.839], [4.139, 9.473, 13.128], [10.232, 0.314, 10.526], [0.167, 1.888, 10.527], [4.343, 5.45, 5.552], [10.311, 6.893, 9.033], [6.16, 5.071, 10.634], [0.694, 2.098, 12.052], [0.017, 6.747, 12.977], [5.667, 8.199, 16.74], [2.873, 5.484, 9.92], [6.802, 3.664, 10.07], [1.712, 0.873, 5.174], [0.994, 7.056, 11.746], [5.451, 5.89, 9.407], [3.722, 3.315, 21.948], [6.844, 8.796, 18.369], [2.814, 10.414, 18.153], [8.923, 8.561, 23.903], [8.79, 6.805, 16.446], [10.22, 3.31, 23.531], [2.308, 8.563, 22.43], [4.972, 3.311, 23.532], [6.443, 10.311, 22.14], [6.848, 1.587, 18.226], [8.392, 8.594, 16.926], [8.972, 6.81, 21.945], [9.461, 10.379, 19.788], [8.922, 1.563, 23.902], [10.219, 6.81, 23.53], [10.221, 10.31, 23.532], [7.556, 1.56, 22.427], [1.174, 5.046, 18.675], [2.606, 8.554, 20.326], [3.832, 3.478, 19.869], [5.557, 0.075, 18.717], [8.972, 10.309, 21.945], [3.674, 8.563, 23.906], [6.546, 4.834, 18.706], [7.132, 6.496, 15.281], [3.673, 5.067, 23.907], [2.307, 5.064, 22.431], [3.663, 6.856, 19.792], [4.982, 5.245, 19.907], [0.864, 5.061, 23.953], [3.673, 1.564, 23.905], [8.923, 5.062, 23.903], [1.194, 6.812, 22.142], [7.617, 6.613, 18.303], [8.973, 3.311, 21.944], [6.116, 8.56, 23.951], [10.26, 8.497, 19.716], [6.445, 3.31, 22.142], [0.172, 3.311, 18.292], [4.971, 10.31, 23.532], [1.453, 1.624, 18.446], [0.111, 0.24, 18.121], [6.115, 1.56, 23.953], [4.495, 6.663, 14.915], [1.194, 3.311, 22.143], [1.194, 10.313, 22.143], [7.558, 5.06, 22.427], [7.846, 1.683, 20.237], [2.306, 1.562, 22.431], [9.146, 6.844, 19.808], [7.744, 8.498, 20.224], [7.556, 8.561, 22.428], [3.872, 10.081, 19.752], [2.465, 5.059, 20.353], [5.438, 2.963, 18.806], [3.722, 10.312, 21.947], [4.97, 6.81, 23.531], [6.443, 6.81, 22.14], [3.723, 6.814, 21.947], [7.788, 4.992, 20.323], [6.256, 1.363, 16.254], [0.865, 8.561, 23.955], [6.014, 3.486, 14.635], [0.018, 1.621, 20.191], [9.27, 3.256, 19.847], [2.69, 3.599, 18.272], [10.31, 5.122, 20.155], [0.865, 1.56, 23.955], [2.534, 6.526, 18.176], [6.115, 5.06, 23.953], [8.034, 10.486, 18.369], [2.889, 1.58, 20.161], [1.065, 8.625, 17.325], [1.745, 1.422, 15.218], [5.488, 5.517, 17.106], [8.232, 4.253, 13.395], [9.509, 10.237, 13.741], [3.73, 4.132, 15.698], [7.93, 3.388, 18.178], [5.834, 7.626, 12.808], [1.999, 1.9, 16.456], [5.015, 8.256, 19.411], [10.255, 6.704, 14.337], [9.836, 5.564, 14.937], [10.205, 6.326, 17.886], [1.385, 0.182, 14.893], [4.124, 10.056, 15.759], [2.517, 3.884, 12.131], [10.16, 7.84, 15.082]]}, "structure_after_r2SCAN": {"cell_angstrom": [10.5, 10.5, 29.0], "elements": "O Si O Si O O O O O O Si O Si O O O O Si O Si O O O Si O O Si O O O O Si Si Si O O Si O Si O O O O O O O Si Si Si O Si O Si Si O Si O O O O Si O Si Si O O O O O O Si O O Hf O O Hf Hf Hf Hf O Hf O O Hf O Hf Hf Hf Hf O Hf O O O Hf O O Hf Hf O O O O O O O O O O O Hf Hf O O O O O Hf O Hf Hf O Hf Hf O O O Hf O O O O O O O Hf O O O O O O O Ba B O Ba Ba Ba O Ba O O B O O O Ba O O", "tags": "01110011101001001010010001100110000011100011000111010000011110111111101121121222211212222111122112211222212212121121222121121112222112111112121111111111111111111", "positions_angstrom": [[3.092, 1.121, 7.411], [0.532, 9.529, 10.049], [5.45, 1.553, 13.575], [7.012, 10.37, 10.598], [2.183, 6.984, 5.62], [3.866, 6.94, 7.661], [1.426, 2.142, 9.462], [1.037, 8.717, 11.374], [1.825, 10.055, 9.2], [9.058, 6.115, 8.329], [4.659, 0.643, 12.446], [5.565, 9.463, 7.253], [1.804, 0.98, 8.377], [2.272, 2.615, 14.098], [3.583, 2.873, 5.597], [0.832, 9.074, 6.258], [9.416, 2.907, 10.254], [8.568, 6.41, 6.819], [10.034, 8.518, 9.251], [7.041, 9.083, 7.814], [3.903, 4.361, 7.894], [7.768, 9.815, 11.879], [1.005, 6.893, 7.932], [4.42, 4.039, 6.38], [9.868, 6.897, 5.929], [4.792, 5.027, 11.618], [5.716, 7.21, 15.81], [9.535, 0.22, 5.25], [8.294, 2.97, 7.88], [8.036, 2.141, 13.998], [5.483, 0.262, 11.086], [8.001, 0.454, 5.783], [0.483, 0.132, 5.985], [3.167, 1.306, 5.806], [6.786, 10.088, 5.045], [8.024, 4.979, 6.196], [3.205, 5.281, 11.436], [2.555, 6.634, 12.092], [2.242, 2.507, 12.5], [7.524, 7.674, 7.061], [7.779, 2.079, 5.604], [0.487, 0.898, 7.432], [6.957, 9.171, 9.429], [0.313, 6.349, 10.467], [7.997, 10.326, 7.312], [5.934, 3.531, 6.587], [3.774, 6.914, 6.016], [7.967, 2.714, 9.476], [6.536, 2.456, 14.479], [3.38, 1.549, 11.91], [7.532, 3.424, 6.528], [7.215, 5.965, 11.463], [3.947, 5.738, 8.767], [5.308, 9.598, 5.656], [4.627, 8.132, 5.304], [0.841, 7.464, 6.408], [4.285, 0.281, 5.238], [7.512, 1.215, 9.802], [4.229, 9.841, 13.239], [10.214, 0.363, 10.47], [0.178, 1.923, 10.504], [4.343, 5.45, 5.552], [10.307, 6.913, 9.031], [6.172, 5.142, 10.629], [0.721, 2.134, 12.021], [0.121, 6.733, 12.98], [5.702, 8.677, 16.548], [2.844, 5.568, 9.884], [6.85, 3.74, 10.086], [1.712, 0.873, 5.174], [1.032, 7.131, 11.725], [5.452, 5.902, 9.373], [3.818, 3.951, 21.771], [6.91, 9.377, 18.149], [2.862, 11.026, 18.024], [9.019, 9.197, 23.725], [8.807, 7.326, 16.299], [10.316, 3.946, 23.353], [2.404, 9.199, 22.252], [5.068, 3.947, 23.355], [6.539, 10.947, 21.963], [6.928, 2.184, 18.035], [8.448, 9.182, 16.58], [9.068, 7.446, 21.768], [9.487, 10.994, 19.609], [9.019, 2.199, 23.725], [10.316, 7.446, 23.353], [10.317, 10.946, 23.354], [7.653, 2.196, 22.25], [1.259, 5.676, 18.501], [2.705, 9.186, 20.152], [3.908, 4.107, 19.688], [5.611, 0.668, 18.458], [9.068, 10.945, 21.768], [3.77, 9.199, 23.729], [6.629, 5.416, 18.549], [7.192, 7.058, 15.063], [3.769, 5.703, 23.729], [2.403, 5.7, 22.254], [3.743, 7.489, 19.616], [5.057, 5.872, 19.704], [0.96, 5.697, 23.776], [3.769, 2.2, 23.728], [9.019, 5.698, 23.726], [1.291, 7.448, 21.964], [7.68, 7.242, 18.13], [9.07, 3.947, 21.767], [6.212, 9.196, 23.773], [10.319, 9.123, 19.556], [6.541, 3.946, 21.964], [0.254, 3.94, 18.14], [5.067, 10.946, 23.354], [1.498, 2.225, 18.335], [0.156, 0.851, 17.986], [6.212, 2.196, 23.776], [4.545, 7.013, 14.745], [1.29, 3.947, 21.966], [1.29, 10.949, 21.965], [7.654, 5.696, 22.25], [7.927, 2.268, 20.032], [2.403, 2.198, 22.254], [9.236, 7.461, 19.641], [7.815, 9.145, 20.013], [7.653, 9.197, 22.25], [3.956, 10.708, 19.586], [2.547, 5.69, 20.168], [5.536, 3.55, 18.685], [3.818, 10.948, 21.77], [5.067, 7.446, 23.354], [6.54, 7.446, 21.963], [3.819, 7.45, 21.769], [7.886, 5.622, 20.14], [6.272, 1.994, 16.058], [0.961, 9.197, 23.777], [6.157, 3.999, 14.317], [0.082, 2.244, 20.037], [9.359, 3.884, 19.673], [2.778, 4.212, 18.086], [10.41, 5.743, 19.998], [0.961, 2.196, 23.777], [2.616, 7.157, 18.001], [6.212, 5.696, 23.775], [8.094, 11.068, 18.123], [2.967, 2.209, 20.003], [1.101, 9.235, 17.141], [1.734, 1.812, 15.171], [5.63, 5.986, 16.898], [8.499, 4.582, 13.235], [9.39, 10.501, 13.878], [3.881, 4.536, 15.515], [8.016, 3.984, 18.003], [5.772, 7.874, 12.619], [1.973, 2.442, 16.339], [5.093, 8.879, 19.204], [10.343, 6.925, 14.324], [9.848, 5.884, 15.034], [10.261, 6.961, 17.761], [1.278, 0.584, 14.946], [4.249, 10.652, 15.731], [2.402, 4.038, 12.008], [10.307, 8.149, 14.909]]}, "run_times": ["melt and quench of 2 cells with the learned potential PET-MAD, 64 runs (161 atoms): 2,412 to 5,776 s each on 4 vCPUs (AMD EPYC, Intel Xeon).", "r²SCAN relaxation, 127 runs (161 atoms): 145 to 1,361 s each on 16 vCPUs (AMD EPYC, Intel Xeon).", "HSE06 single point, 4 runs (161 atoms): 415 to 1,049 s each on 16 vCPUs (AMD EPYC, Intel Xeon)."]}